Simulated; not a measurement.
{"formula": "Co4B6O13", "space_group": "I-43m", "property": "band gap and magnetic moments under pressure", "method": {"name": "r²SCAN+U (U = 2.3 eV on Co), from cells of slightly less and more volume with the shape and atoms relaxed, at 0 K", "program": "dft", "known_error": "In our tests of r²SCAN on nine mostly stiff crystals without moments, the gap's dE/d ln V was on average 1.0 eV from the measured one and its dE/dP 7 meV per GPa, though a soft crystal's error per GPa can be many times that, and those tests say nothing of a magnet's slopes."}, "notes": ["The remaining notes are on the crystal's structure and ground state.", "In our tests on oxides, the gap in r²SCAN with a U missed measured ones by 0.5 eV on average, and was about as often too wide as too narrow.", "r²SCAN+U can choose the wrong magnetic order, or give one to a crystal that really has none."], "structure": {"cell": {"a": 7.488}, "sites": [["Co", "8c", 0.1536, 0.1536, 0.1536], ["B", "12d", 0.25, 0.5, 0], ["O", "2a", 0, 0, 0], ["O", "24g", 0.1409, 0.1409, 0.4171]], "relaxed_in": "r²SCAN+U (U = 2.3 eV on Co)", "starting_structure": "a measured one from the Crystallography Open Database"}, "values": {"gap_slope_with_pressure_meV_per_GPa": -8.5, "gap_slope_with_log_volume_eV": 1.68, "least_direct_gap_slope_with_log_volume_eV": 1.45, "log_moment_slope_with_log_volume": 0.09, "hydrostatic_bulk_modulus_GPa": 197}, "ground_state": {"method": "r²SCAN+U", "program": "dft", "energy_above_hull_meV_per_atom": 0, "band_gap_eV": 3.64, "magnetic_order": "antiferromagnetic"}, "notes_on_the_results": {"notes": ["With 2% less and more volume (steps of 0.02 in ln V), and the shape and atoms relaxed, in the same magnetic order, the pressure changes by +4.11 and −3.79 GPa, which is a bulk modulus of 197 GPa.", "The r²SCAN+U gap changes by −35 meV when squeezed and by +32 meV when stretched, so dE/d ln V is 1.68 eV and dE/dP is −8.5 meV per GPa.", "The least direct gap changes by −30 meV when squeezed and by +27 meV when stretched, so its dE/d ln V is 1.45 eV and its dE/dP is −7.3 meV per GPa.", "The integral of the spin density's size, which is 0.51 μB per atom, changes by −0.19% when squeezed and by +0.17% when stretched, so d ln m/d ln V is 0.09."]}, "run_times": {"this_property": ["r²SCAN+U relaxation in a fixed cell, 5 runs (23 atoms, 6×6×6 k-mesh, spin-polarised): from 34 s (2 steps) to 92 s (4 steps) on 16 vCPUs (AMD EPYC), summing to 4.7 min.", "r²SCAN+U single point with band energies, 3 runs (23 atoms, 6×6×6 k-mesh, bands at 57 k-points, spin-polarised): 32 to 58 s each on 16 vCPUs (AMD EPYC), summing to 2.1 min.", "Together these used 1.8 vCPU-hours."]}}